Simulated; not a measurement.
{"formula": "KPbMoF6", "space_group": "P-31c", "property": "magnetic ordering temperature, exchange couplings and magnons", "method": {"name": "r²SCAN+U (U = 2.7 eV on Mo) fit to collinear orders' energies, with a classical Monte Carlo", "program": "The DFT code and UppASD 6.0.2", "known_error": "On oxides and fluorides with a U it was mostly too low, and came within a quarter of the measured ordering temperature for 7 of 9 in our first test but only 1 of 11 in a second, where it gave 0.1 to 2 times the measured one, and it was far too high for a ferromagnetic iodide."}, "notes": ["These values belong to the calculated collinear order, which may well not be the real one, and another order would have others.", "The couplings are from the energies of collinear orders, with the relaxed crystal held. 10 runs were made, in cells of up to 36 atoms. The k-meshes have 16 to 48 points.", "The Curie–Weiss temperature is much rougher than an ordering temperature, and can have the wrong sign where couplings compete.", "A coupling's neighbours are the number of such pairs that an atom of its first site has, on average.", "With the same couplings, quantum spins S would have mean-field and Curie–Weiss temperatures (S + 1)/S times as large as these classical ones.", "With a U the couplings and magnons may still be too strong. Classical spins order too low, which can hide that in the temperature.", "The values leave out spin–orbit coupling.", "The remaining notes are on the crystal's structure and ground state.", "The gap in r²SCAN+U may be too narrow, but a U on Mo or W can also open a gap in a crystal that is really a metal.", "r²SCAN+U can choose the wrong magnetic order, or give one to a crystal that really has none."], "caution": "The crystal's structure or ground state is in some doubt; see the notes after the results.", "values": {"curie_temperature_K": 0.69, "mean_field_temperature_K": 0.89, "curie_weiss_temperature_K": 0.89, "model_keeps_the_order": true, "magnon_bandwidth_meV": 0.21, "spin_wave_stiffness_meV_Å2": 0.91, "exchange_stiffness_pJ_per_m": 0.01, "mean_spins_with_what_they_induce_μB": {"Mo": 3.0}, "chief_couplings": [{"pair": "Mo–Mo", "distance_Å": 6.03, "neighbours": 6, "J_meV": 0.01}, {"pair": "Mo–Mo", "distance_Å": 6.24, "neighbours": 6, "J_meV": 0.03}, {"pair": "Mo–Mo", "distance_Å": 8.67, "neighbours": 6, "J_meV": 0.0}]}, "structure": {"cell": {"a": 6.24, "c": 9.659}, "sites": [["K", "2b", 0, 0, 0], ["Pb", "2c", "1/3", "2/3", 0.25], ["Mo", "2d", "2/3", "1/3", 0.25], ["F", "12i", 0.0467, 0.3874, 0.6376]], "relaxed_in": "r²SCAN+U (U = 2.7 eV on Mo)", "starting_structure": "a calculated one from the Alexandria database"}, "ground_state": {"method": "r²SCAN+U", "program": "dft", "energy_above_hull_meV_per_atom": 41, "magnetic_order": "ferromagnetic", "kind_of_order_is_decided_in_this_method": false}, "notes_on_the_results": {"notes": ["They are fitted to E = −Σ J e·e over pairs of unit vectors, so a positive J favours parallel spins. There are 3 couplings, out to 8.7 Å, which take in those of longer bonds. The fit misses the energies by 0.00 meV per spin, where those energies span 0.15 meV per spin.", "All of one atom's couplings add up to: Mo +0.23 meV.", "In the model this order is stable against every small turn, so no spiral, canting or other order lies lower.", "The magnons are from linear spin-wave theory without anisotropy. Their stiffness is the geometric mean of three principal values that run from 0.48 to 1.3 meV Å².", "The remaining notes are on the crystal's structure and ground state.", "The magnetic order is undecided, since the lowest states are too close to rank with confidence."]}, "run_times": {"this_property": ["r²SCAN+U single point, 2 runs (18 atoms, 48 k-points, spin-polarised): 30 to 37 s each on 4 vCPUs (Intel Xeon).", "r²SCAN+U single point, 8 runs (36 atoms, spin-polarised): from 11 s to 68 s (both of those: 16 k-points) on 16 vCPUs (Intel Xeon), summing to 3.2 min.", "UppASD, classical Heisenberg Monte Carlo temperature scan with the model's ground state and spin waves (2 spins and 18 couplings per cell, supercells of some thousands of spins): 18 s on 16 vCPUs (AMD EPYC).", "Together these used 60 vCPU-minutes."]}}